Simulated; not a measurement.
{"formula": "Ag2In4Ga", "space_group": "C2/m", "property": "relaxed structure and formation energy", "method": {"name": "r²SCAN", "program": "dft", "known_error": "On alloys and other crystals with few anions or none in our tests, it missed measured formation enthalpies by 0.05 eV per atom and volumes by 1.5% on average. Its competing phases and elements may have used any of our builds. Put on one zero, their energies agreed within 0.13 meV per atom in nine of ten, but about one magnetic run in fifty ended in another state."}, "notes": ["A learned potential took the relaxation's first steps, and DFT finished it. No distortion of lower symmetry was looked for, except any that an order of spins or orbitals brings, so the crystal may be unstable against one.", "The hull is built from a list of measured and predicted phases of these elements, in the same method. Most of those were relaxed by a learned potential and then loosely by DFT, which in a few left the potential's cell as it was.", "In our tests the cohesive energies of 22 transition metals missed by 0.4 eV per atom on average, and a compound carries its elements' errors in proportion.", "The states at the Fermi level are averaged over about 0.1 eV.", "A label such as In1 counts that element's sites, in the structure's order.", "The formation energy is relative to fcc Ag, tetragonal In and α-Ga.", "Our list of phases has no other structure of this formula, so none was compared."], "structure": {"cell": {"a": 13.317, "b": 4.435, "c": 5.735, "beta": 110.27}, "sites": [["Ag", "4i", 0.2109, 0, 0.3314], ["In", "4i", 0.1748, 0, 0.8079], ["In", "4i", 0.4393, 0, 0.6656], ["Ga", "2a", 0, 0, 0]], "relaxed_in": "r²SCAN", "before_relaxation": {"source": "a calculated one from the Alexandria database", "space_group": "C2/m", "cell": {"a": 13.005, "b": 4.578, "c": 5.955, "beta": 110.98}, "sites": [["Ag", "4i", 0.2148, 0, 0.3324], ["In", "4i", 0.174, 0, 0.8019], ["In", "4i", 0.4464, 0, 0.6821], ["Ga", "2a", 0, 0, 0]]}}, "values": {"formation_energy_eV_per_atom": -0.017, "energy_above_hull_meV_per_atom": 39, "cohesive_energy_eV_per_atom": 2.61, "band_gap_eV": 0.0, "states_at_fermi_level_per_eV_per_atom": 0.37, "unenhanced_sommerfeld_coefficient_mJ_per_K2_per_mol_of_atoms": 0.88, "density_g_per_cm3": 7.79, "volume_Å3_per_atom": 22.69, "magnetic_order": "none", "dimensions_of_bonding": 3, "is_polar": false, "nearest_neighbours_Å": {"Ag–Ga": 2.79, "In–Ga": 2.86, "Ag–In": 2.87}, "neighbours": {"Ag": "1 Ga at 2.79 Å, 7 In at 2.87 to 2.99 Å and 2 Ag at 2.89 Å", "In1": "4 Ag (1 at 2.87, 1 at 2.93 and 2 at 2.95 Å), 1 Ga at 2.90 Å and 6 In (2 at 3.27, 2 at 3.43 and 2 at 3.69 Å)", "In2": "2 Ga at 2.86 Å, 6 In (1 at 2.89 and 5 at 3.43 to 3.69 Å) and 3 Ag (1 at 2.98 and 2 at 2.99 Å)", "Ga": "2 Ag at 2.79 Å and 6 In (4 at 2.86 and 2 at 2.90 Å)"}, "lowest_mixture_of_other_formulas": [{"formula": "AgIn2", "space_group": "Fm-3m", "share_of_atoms": 0.857, "formation_energy_eV_per_atom": -0.066, "structure_is_by_analogy": true}, {"formula": "Ga", "share_of_atoms": 0.143}], "energy_above_that_mixture_meV_per_atom": 39}, "notes_on_the_results": {"notes": ["The AgIn₂ in the mixture lies 19 meV per atom below a measured form, which is in space group I4/mcm (COD 1509415).", "No moments survive from a start with parallel spins."]}, "run_times": {"relaxation_and_ground_state": ["The learned potential PET-MAD, first guess at the structure, which DFT may not use (7 atoms): 13 s on 4 vCPUs (AMD EPYC).", "r²SCAN single point, 3 runs (7 atoms): from 11 s (243 k-points, light settings) to 22 s (243 k-points, spin-polarised, light settings) on 4 vCPUs (AMD EPYC), summing to 45 s.", "r²SCAN single point (7 atoms, 576 k-points): 12 s on 16 vCPUs (AMD EPYC).", "r²SCAN relaxation, 2 runs (7 atoms): 14 s (243 k-points, 7 steps) and 17 s (576 k-points, 5 steps) on 16 vCPUs (AMD EPYC).", "r²SCAN single point with band energies (7 atoms, 315 k-points, bands at 396 k-points): 11 s on 16 vCPUs (AMD EPYC).", "Together these used 18 vCPU-minutes."]}}